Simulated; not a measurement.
{"formula": "Y2GeWO8", "space_group": "I-4", "property": "electronic permittivity and Born charges", "method": {"name": "HSE06 perturbation theory, with the ions held, on the structure from r²SCAN", "program": "dft", "known_error": "In our tests of HSE06 on 19 crystals without moments, the electronic permittivity was typically 2% from the measured one, and at worst 35% too low."}, "notes": ["The indices and the reflectance, at normal incidence, hold well below the gap and above the vibrations, and the polarisability is by Clausius and Mossotti's relation. A single permittivity is a mean over directions, and the single index and the reflectance follow from the mean electronic permittivity. The principal indices are listed lowest first, and the birefringence is their spread.", "Tensors have x along a and y in the plane of a and b, and a Born tensor is that of the atom at its site's listed position, with a row for each direction of the field. An element's sites are numbered in the structure's order.", "The structure's stability wasn't tested in HSE06.", "The values leave out spin–orbit coupling.", "The remaining notes are on the crystal's structure and ground state.", "In a wide-gap oxide of Ti, V, Nb, Ta, Mo or W, the gap in r²SCAN is typically 0 to 15% below the measured edge of absorption, by our tests."], "caution": "The crystal's structure or ground state is in some doubt; see the notes after the results.", "values": {"electronic_permittivity": 3.98, "refractive_index": 1.99, "principal_refractive_indices": [1.956, 2.014, 2.014], "birefringence": 0.057, "reflectance_below_the_gap": 0.11, "electronic_polarisability_Å3_per_formula_unit": 17.0, "electronic_permittivity_tensor": [[4.05, 0, 0], [0, 4.05, 0], [0, 0, 3.83]], "born_charges_e": [{"site": "Y1", "mean": 4.13, "tensor": [[4.04, -0.32, 0], [0.32, 4.04, 0], [0, 0, 4.32]]}, {"site": "Y2", "mean": 4.11, "tensor": [[4.4, 0.1, 0], [-0.1, 4.4, 0], [0, 0, 3.55]]}, {"site": "Ge", "mean": 3.56, "tensor": [[3.48, 0.07, 0], [-0.07, 3.48, 0], [0, 0, 3.73]]}, {"site": "W", "mean": 5.74, "tensor": [[6.12, 0.17, 0], [-0.17, 6.12, 0], [0, 0, 4.99]]}, {"site": "O1", "mean": -2.2, "tensor": [[-1.93, 0.97, -0.31], [0.96, -2.76, 0.94], [-0.22, 0.82, -1.91]]}, {"site": "O2", "mean": -2.19, "tensor": [[-2.12, 0.32, 0.22], [0.34, -2.2, -0.19], [0.13, -0.35, -2.23]]}]}, "structure": {"cell": {"a": 5.099, "c": 11.02}, "sites": [["Y", "2a", 0, 0, 0], ["Y", "2c", 0, 0.5, 0.25], ["Ge", "2b", 0, 0, 0.5], ["W", "2d", 0, 0.5, 0.75], ["O", "8g", 0.1576, 0.2408, 0.8326], ["O", "8g", 0.17, 0.7608, 0.4126]], "relaxed_in": "r²SCAN", "starting_structure": "a guess, made by putting other elements into another crystal's structure, and relaxing or resizing it with learned potentials"}, "ground_state": {"method": "r²SCAN", "program": "dft", "energy_above_hull_meV_per_atom": 0, "magnetic_order": "none"}, "notes_on_the_results": {"notes": ["The remaining notes are on the crystal's structure and ground state.", "In a separate calculation of its elastic constants at 0 K, a strain lowered the structure's energy, so it came out mechanically unstable. These values are for it undistorted."]}, "run_times": {"this_property": ["HSE06 single point (12 atoms, 16 k-points): 9 s on 16 vCPUs (Intel Xeon).", "HSE06 DFPT permittivity and Born charges with their ground state (12 atoms, 16 k-points, further k-points of its own for the field's response): 36 s on 16 vCPUs (Intel Xeon).", "Together these used 12 vCPU-minutes."]}}